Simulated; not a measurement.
{"formula": "HoAsO", "space_group": "Imm2", "property": "band gap", "method": {"name": "HSE06, without phonons or spin–orbit coupling", "program": "our DFT code", "known_error": "In our tests HSE06 closed several narrow gaps, of up to 0.3 eV, and an optical one of 0.75 eV. A zero can also be false where the real crystal has a lower symmetry."}, "notes": ["The calculation keeps the crystal's symmetry, so it could miss a gap that needs orbitals or charges to order, or atoms to pair.", "The remaining notes are on the crystal's structure and ground state.", "Ho is calculated as trivalent, with its 4f electrons held in the core, so their moment and levels are left out. Its PAW file is pslibrary's, regenerated with an added f projector that was set by agreement with VASP."], "structure": {"cell": {"a": 3.921, "b": 14.065, "c": 3.927}, "sites": [["Ho", "4d", 0, 0.1742, 0], ["As", "2a", 0, 0, 0.5042], ["As", "2b", 0, 0.5, 0.5821], ["O", "4d", 0, 0.2497, 0.4998]], "relaxed_in": "r²SCAN", "starting_structure": "a guess, made by putting other elements into another crystal's structure, and relaxing or resizing it with learned potentials"}, "values": {"band_gap_eV": 0.0}, "ground_state": {"method": "r²SCAN", "program": "our DFT code", "energy_above_hull_meV_per_atom": 4, "band_gap_eV": 0.0, "magnetic_order_without_4f_moments": "none"}, "run_times": {"this_property": ["Our DFT code, HSE06 single point with band energies (6 atoms, 147 k-points, bands at 6 k-points): 20 min on 16 vCPUs (Intel Xeon)."]}}